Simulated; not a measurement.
{"formula": "Rb14Ba2O9", "space_group": "P-3", "property": "refractive index and optical absorption", "method": {"name": "r²SCAN+rVV10 by independent particles, moved to HSE06's gap, without excitons, local fields, phonons or spin–orbit coupling", "program": "dft", "known_error": "In our tests on 54 crystals with direct gaps over 1.2 eV, it missed the refractive index measured below the gap by 3% on average, while Abbe numbers were about a quarter too high, and absorption near the edge was often only half the measured."}, "notes": ["The onsets share the error of HSE06's gap. In our tests on 150 semiconductors to which it gave 1 to 4 eV, HSE06 missed the measured gap by 0.3 eV on average, and was up to about 1 eV too narrow in ionic ones.", "The remaining notes are on the crystal's structure and ground state.", "The gap in r²SCAN+rVV10 is typically 20 to 30% too narrow, by our tests."], "values": {"refractive_index_at_long_wavelengths": 1.78, "electronic_permittivity": 3.17, "refractive_index_at_589_nm": 1.85, "birefringence_at_long_wavelengths": 0.004, "birefringence_at_589_nm": 0.006, "abbe_number": null, "onset_of_direct_absorption_at_1_per_μm_eV": 3.18, "onset_above_band_gap_eV": 0.63, "onset_of_direct_absorption_at_10_per_μm_eV": 3.75, "direct_absorption_at_589_nm_per_μm": 0, "efficiency_of_an_ideal_solar_cell_0.5_μm_thick_by_direct_absorption_percent": 3.7}, "structure": {"cell": {"a": 8.113, "c": 11.321}, "sites": [["Rb", "2c", 0, 0, 0.257], ["Rb", "6g", 0.0461, 0.3599, 0.0918], ["Rb", "6g", 0.075, 0.694, 0.4105], ["Ba", "2d", "1/3", "2/3", 0.7387], ["O", "1a", 0, 0, 0], ["O", "2d", "1/3", "2/3", 0.9645], ["O", "6g", 0.0611, 0.7067, 0.6595]], "relaxed_in": "r²SCAN+rVV10", "starting_structure": "a calculated one from the Alexandria database"}, "ground_state": {"method": "r²SCAN+rVV10", "program": "dft", "energy_above_hull_meV_per_atom": 9, "magnetic_order": "none"}, "notes_on_the_results": {"notes": ["Every transition is moved up by 0.99 eV, which makes the least direct gap 2.62 eV, as in HSE06. The band gap in HSE06 is 2.55 eV, and without phonons nothing is absorbed between the two.", "The transition across r²SCAN+rVV10's least direct gap, at Γ, is forbidden or nearly so: its Kane energy 2|p|²/m is under 0.01 eV. The first transition at that point whose mean Kane energy is 1 eV or more lies 0.82 eV higher.", "Direct absorption that is under 1 per μm, but can still matter in a thick piece, begins at the least direct gap of 2.62 eV.", "Some polarisation reaches 1 per μm at 3.15 eV, and at 3.23 eV all of them do, a spread of 0.08 eV. By axis, it is first reached at 3.15 eV across c and 3.23 eV along c.", "Up to 10 eV, the mean ε₂, smoothed by 0.1 eV, has peaks of 4.0 at 5.2 eV and 2.3 at 7.4 eV.", "The mean index rises by 0.0625 from 656 to 486 nm, for an Abbe number of 13.6, which doesn't count, since the crystal absorbs at or near those wavelengths.", "Sunlight (AM1.5G) offers 5.6 mA/cm² above the band gap of 2.55 eV, of which a film 500 nm thick on a mirror, with no reflection at its front, absorbs 1.8 by direct transitions. With only the radiative loss of a perfect absorber with that gap, a film's efficiency would be 3.7%."]}, "run_times": {"this_property": ["HSE06 single point with band energies (25 atoms, 18 k-points, bands at 2 k-points): 52 s on 16 vCPUs (Intel Xeon).", "r²SCAN+rVV10 single point with independent-particle optics (25 atoms, 24 k-points, 227 bands, k·p interpolation between the k-points): 1.8 min on 4 vCPUs (Intel Xeon).", "r²SCAN+rVV10 single point with independent-particle optics (25 atoms, 24 k-points, 1 k-point for the optics, 54 empty bands): 22 s on 16 vCPUs (Intel Xeon).", "Together these used 27 vCPU-minutes."]}}